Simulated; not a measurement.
{"formula": "Au4ZnAl", "space_group": "C2/c", "property": "Mössbauer parameters", "of": {"nucleus": "197Au"}, "method": {"name": "r²SCAN", "program": "dft", "known_error": "Those of linear gold(I) were 11 to 38% too small, and those of square-planar gold(III) up to 1.9 mm/s off, most of all where the measured one is near zero."}, "notes": ["Spin–orbit coupling is left out, which can move the gradients at and beside Au. In our tests it moved some heavy elements' by next to nothing, and Bi's in Bi₂Se₃ by over half.", "Where the asymmetry is near 1, the signs and Vzz's axis say little."], "structure": {"cell": {"a": 7.002, "b": 9.985, "c": 6.203, "beta": 108.99}, "sites": [["Au", "8f", 0.1108, 0.194, 0.0917], ["Au", "8f", 0.1965, 0.4123, 0.4212], ["Zn", "4e", 0, 0.6324, 0.25], ["Al", "4e", 0, 0.9666, 0.25]], "relaxed_in": "r²SCAN", "starting_structure": "a calculated one from the Alexandria database"}, "values": {"sites": {"Au1": {"isomer_shift_mm_per_s": null, "quadrupole_splitting_mm_per_s": -1.41, "Vzz_1e21_V_per_m2": -13.1, "asymmetry": 0.32, "Vzz_axis": "at 77° to its shortest bond (to Al)"}, "Au2": {"isomer_shift_mm_per_s": null, "quadrupole_splitting_mm_per_s": 1.73, "Vzz_1e21_V_per_m2": 14.2, "asymmetry": 0.98}}}, "ground_state": {"method": "r²SCAN", "program": "dft", "energy_above_hull_meV_per_atom": 51, "magnetic_order": "none"}, "notes_on_the_results": {"notes": ["The parameters are for atoms at rest. Velocities are for the γ ray of 77.3 keV. The splitting has the sign of eQVzz, for the ground level's tabulated quadrupole moment Q of +547 mb (Stone, IAEA, INDC(NDS)-0833, 2021). A site's number counts its element's sites in the structure's order.", "At Au1 the isomer shift comes out as +2.16 mm/s.", "At Au2 the isomer shift comes out as +1.90 mm/s.", "At Au2 the asymmetry is so near 1 that the quadrupole splitting and Vzz have no sign.", "By Löwdin's projections in the DFT code, Au1's d orbitals hold 9.70 electrons, and dxy + dx²−y² − (dxz + dyz)/2 − dz² is 0.00, with z along the axis of Vzz; Au2's d orbitals hold 9.74 electrons, and dxy + dx²−y² − (dxz + dyz)/2 − dz² is +0.04, with z along the axis of Vzz. These counts move charge from anions to cations, so they compare only between sites with like neighbours, and to about 0.03 electron. A positive imbalance makes Vzz more positive, but uneven p orbitals, which aren't counted, often outweigh it.", "The isomer shift is against a source in Pt, from the density at the nucleus by a straight line that is fitted to the measured shifts of 12 sites. It misses those by nearly a fifth of their range, so the shift isn't given as a value."]}, "run_times": {"this_property": ["r²SCAN single point with electric field gradients (12 atoms, 1,000 k-points): 64 s on 16 vCPUs (Intel Xeon).", "r²SCAN single point with electric field gradients on a coarser k-mesh as a check (12 atoms, 420 k-points): 66 s on 4 vCPUs (Intel Xeon).", "r²SCAN single point (12 atoms, 420 k-points): 23 s on 16 vCPUs (AMD EPYC).", "Together these used 28 vCPU-minutes."]}}